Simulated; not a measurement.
{"formula": "CdCr2Se4", "space_group": "Fd-3m", "property": "relaxed structure and ground state", "method": {"name": "PBE+U (U = 2.8 eV on Cr)", "program": "dft", "in_general": "The crystal is relaxed with density functional theory in a plane-wave PAW code, using PBE+U, with spin. That is PBE, a GGA functional, with Dudarev's U of 2.4 eV on V, 2.8 eV on Cr, 3.9 eV on Mn, 3.5 eV on Fe, 3.32 eV on Co, 6.2 eV on Ni, 4.38 eV on Mo and 6.2 eV on W. DFT starts from a learned potential's guess (PET-MAD or PET-OMat) where that lies near the starting structure, and from the starting structure too where the guess goes far. A few collinear magnetic orders are tried wherever a moment survives, and the relaxation keeps the starting symmetry unless such an order, or an order of the orbitals, lowers it. All this is at 0 K, for perfectly ordered crystals, without zero-point energy, spin–orbit coupling or long-range dispersion forces. Each U acts on the metal's d orbitals, made orthogonal to its neighbours' orbitals. The values are those that Wang et al. use (2021, Sci. Rep. 11, 15496), but we refitted V's, Cr's and Fe's to measured enthalpies, since theirs act on other orbitals and are too strong on these. With a U the d electrons can settle in several states, so the DFT code searches for the lowest within the cell. Where its orbitals have less symmetry than the crystal, the atoms are free to follow.", "caveats": ["The U was chosen for oxides and halides. In our tests with r²SCAN and its own U on 17 magnetic insulators of Cr to Ni with S, Se or Te, the gaps missed the measured ones by 0.6 eV on average with that U, and by 0.7 without. Those of Cr and Mn stayed too narrow, and those of FePS₃, La₂Co₂O₃Se₂ and NiS₂ became about 1 eV too wide. It also gave gaps of about 1.5 eV to NiS, which is probably a metal (Panda et al., arXiv:1311.7443), and to FeS as it relaxed from NiS's structure, though its real form has 0.04 (quoted by Ricci and Bousquet, arXiv:1511.01327).", "The reference energies of O₂, F₂, Cl₂ and each metal with a U, and most values of U, were fitted to measured formation enthalpies, which may have included this crystal's."]}, "notes": ["The U was chosen for oxides and halides. In our tests with r²SCAN and its own U on 17 magnetic insulators of Cr to Ni with S, Se or Te, the gaps missed the measured ones by 0.6 eV on average with that U, and by 0.7 without. Those of Cr and Mn stayed too narrow, and those of FePS₃, La₂Co₂O₃Se₂ and NiS₂ became about 1 eV too wide. It also gave gaps of about 1.5 eV to NiS, which is probably a metal (Panda et al., arXiv:1311.7443), and to FeS as it relaxed from NiS's structure, though its real form has 0.04 (quoted by Ricci and Bousquet, arXiv:1511.01327)."], "caution": "Some of these results are doubtful; see the notes after them.", "values": {"volume_Å3_per_atom": 23.44, "density_g_per_cm3": 5.39, "formation_energy_eV_per_atom": -0.634, "band_gap_eV": 0.24, "least_direct_gap_eV": 0.66, "magnetic_order": "ferromagnetic", "net_spin_moment_μB_per_formula_unit": 6.0, "largest_atomic_spin_moment_μB": 3.16}, "structure": {"origin_choice": 2, "cell": {"a": 10.949}, "sites": [["Cd", "8a", 0.125, 0.125, 0.125], ["Cr", "16d", 0.5, 0.5, 0.5], ["Se", "32e", 0.2649, 0.2649, 0.2649]], "relaxed_in": "PBE+U (U = 2.8 eV on Cr)", "starting_structure": "a measured one from the Crystallography Open Database", "before_relaxation": {"space_group": "Fd-3m", "origin_choice": 2, "cell": {"a": 10.74}, "sites": [["Cd", "8a", 0.125, 0.125, 0.125], ["Cr", "16d", 0.5, 0.5, 0.5], ["Se", "32e", 0.2644, 0.2644, 0.2644]]}}, "measured": ["Measured at an unlisted temperature: a = 10.740 Å (Raccah et al., Journal of Applied Physics, 1966; COD 9012053). The relaxed volume is 6.0% larger. In the measured cell, the relaxed fractional coordinates put every atom within 0.01 Å of its measured place."], "notes_on_the_results": {"notes": ["Relaxed CdCr₂Se₄: space group Fd-3m, 14 atoms in the primitive cell, 23.44 Å³ per atom, 5.39 g/cm³", "Neighbours: Cd has 4 Se at 2.65 Å [CdSe₄ tetrahedron]. Cr has 6 Se at 2.58 Å [CrSe₆ octahedron, angles 83 to 97°]. Se has 3 Cr at 2.58 Å and 1 Cd at 2.65 Å. The shortest Cr–Cr distance is 3.87 Å.", "Formation energy: −0.634 eV per atom, from hcp Cd (space group P6_3/mmc), Cr's fitted energy and trigonal Se (space group P3_121).", "Magnetism: ferromagnetic, with a net moment of 6.00 μB per formula unit (μ₀M = 0.426 T). The moments within atomic spheres, whose radii are about 0.4 of each atom's shortest bond and so grow with it, are Cr 3.16, Se −0.19 μB.", "This is the lowest state found from five collinear starts. On the structure relaxed from parallel spins, rougher runs with fewer k-points give the states these energies in meV per Cr, by the share of Cr–Cr pairs that are opposed: parallel, 0; 1/4 at 3.87 Å and half at 6.70 Å, +18.5; 1/3 at 3.87 Å and 2/3 at 6.70 Å, +25; 2/3 at 3.87 Å and 1/3 at 6.70 Å, +55. With each relaxed and with the full k-points, the best other state lies 18.1 meV per Cr higher. The list leaves out further states, from +66 up.", "Occupations of the d shells' natural orbitals, out of 1 for each spin, with U = 2.8 eV on Cr: Cr, majority 0.99 × 2, 0.98, 0.56 × 2 and minority 0.23 × 2, 0.05 × 3.", "These electrons may settle in several states, and this is the lowest that a search found in this cell.", "Band gap (PBE+U): 0.24 eV, indirect, from Γ to a point near k = (0.86, 0, 0). Both edges belong to the majority spin. The least direct gap within one spin is 0.66 eV, at a point near k = (0.67, 0, 0). Here k is in the reciprocal axes of the conventional cell.", "The formation energy rests on energies that were fitted to oxides and halides. In our tests in r²SCAN+U such fitted energies missed the enthalpies of 11 chalcogenides and nitrides of Ti, Cr, Mn, Ce and uranium by 0.05 eV per atom on average, though none was a chalcogenide of Cr or Ce. Several other such compounds missed by 0.25 to 0.8, and crystals like those get no formation energy here."], "on_the_method": {"caveats": ["The formation energy rests on energies that were fitted to oxides and halides. In our tests in r²SCAN+U such fitted energies missed the enthalpies of 11 chalcogenides and nitrides of Ti, Cr, Mn, Ce and uranium by 0.05 eV per atom on average, though none was a chalcogenide of Cr or Ce."]}}, "run_times": {"this_calculation": ["PBE+U single point, 19 runs (spin-polarised): from 7 s (14 atoms, 16 k-points, light settings) to 2.6 min (28 atoms, 32 k-points, light settings) on 4 vCPUs (Intel Xeon), summing to 12 min.", "PBE+U single point (28 atoms, 64 k-points, spin-polarised): 49 s on 16 vCPUs (Intel Xeon).", "PBE+U search for the lowest filling of the orbitals, 2 runs (14 atoms, 2×2×2 k-mesh, spin-polarised, light settings): 8 to 11 s each on 4 vCPUs (Intel Xeon).", "PBE+U relaxation (14 atoms, 4×4×4 k-mesh, spin-polarised, 5 steps): 90 s on 4 vCPUs (Intel Xeon).", "PBE+U relaxation (28 atoms, 32 k-points, spin-polarised, 4 steps): 1.8 min on 16 vCPUs (Intel Xeon).", "PBE+U single point with band energies (14 atoms, 128 k-points, bands at 32 k-points, spin-polarised): 19 s on 16 vCPUs (AMD EPYC).", "PBE+U single point with band energies (14 atoms, 128 k-points, bands at 14 k-points, spin-polarised): 38 s on 4 vCPUs (Intel Xeon).", "Together these used 1.7 vCPU-hours."]}}